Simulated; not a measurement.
{"formula": "CuAl2", "space_group": "I4/mcm", "property": "dilute substitutional solute", "of": {"solute": "Ni"}, "method": {"name": "r²SCAN supercell, relaxed in a fixed cell and corrected for its strain", "program": "dft", "known_error": "In pure non-magnetic metals, plain r²SCAN missed 22 measured heats of solution by 0.13 eV on average and up to 0.5, 32 changes of volume by 0.6 Å³ and up to 3.8, with transition metals' the worst, and 18 bindings with a vacancy by 0.07 eV and up to 0.2, and all three heats at saturation were 0.3 to 0.7 eV too high; no compound was checked."}, "notes": ["One atom of Ni took the place of one of Cu or Al in a supercell of 48 atoms that repeats every 9.6 Å, and the atoms were relaxed in the fixed cell. Each of two unlike sites was calculated.", "No site between the atoms was calculated. Each relaxation kept its starting symmetry, so a lower form with less would have been missed. Zero-point motion and the entropy of vibrations are left out.", "The remaining notes are on the crystal's structure and ground state.", "A real form can lie above another if it is made at high pressure or temperature. DFT can also misrank two forms, as r²SCAN puts rutile above anatase, and hcp Co above bcc."], "structure": {"cell": {"a": 5.997, "c": 4.805}, "sites": [["Cu", "4a", 0, 0, 0.25], ["Al", "8h", 0.1594, 0.6594, 0]], "relaxed_in": "r²SCAN", "starting_structure": "a measured one from the Crystallography Open Database"}, "values": {"replaces": "Cu", "heat_of_solution_from_its_element_eV": -1.38, "chemical_potential_of_the_replaced_atom_for_that_heat_from_its_element_eV": -0.48, "heat_of_solution_at_saturation_eV": 0.56, "change_of_volume_Å3_per_solute_atom": -2.6}, "ground_state": {"method": "r²SCAN", "program": "dft", "energy_above_hull_meV_per_atom": 52, "magnetic_order": "none"}, "notes_on_the_results": {"notes": ["Its heat of solution on Cu is −1.38 eV, counted from ferromagnetic fcc Ni (space group Fm-3m), so dissolving it gives off heat. That is for the growth of the host that favours the solute most, with a chemical potential, counted from the element at 0 K, of −0.48 eV for Cu, in equilibrium with elemental Al. It would be 0.28 eV on Al, in the growth that favours each. At saturation the heat on Cu is 0.56 eV, with chemical potentials, counted from the elements at 0 K, of −1.94 eV for Ni and −0.48 eV for Cu, in equilibrium with elemental Al and solid NiCu₂Al₅ from our own calculations. The higher that is, the less dissolves.", "Relaxing moves the nearest atoms: 2 Cu by 0.02 Å outwards on average; 8 Al by 0.05 Å inwards on average. By the cell's stress and the host's bulk modulus, each atom of Ni would shrink the crystal by 2.6 Å³, or 18% of a mean atom's volume. The Ni has next to no moment.", "The remaining notes are on the crystal's structure and ground state.", "The crystal lies 52 meV per atom above another structure of this formula, one from the Materials Project in space group Fm-3m."]}, "run_times": {"this_property": ["Choice of a supercell: 2 s on 16 vCPUs (Intel Xeon).", "r²SCAN single point, 3 runs (6 atoms, 12×12×12 k-mesh): 9 to 13 s each on 4 vCPUs, summing to 32 s.", "r²SCAN single point, 4 runs (48 atoms): from 33 s (3×3×3 k-mesh, spin-polarised) to 73 s (6×6×6 k-mesh) on 16 vCPUs (AMD EPYC), summing to 3.0 min.", "r²SCAN relaxation in a fixed cell, 4 runs (48 atoms, 3×3×3 k-mesh): from 13 s (3 steps) to 26 s (5 steps) on 16 vCPUs (AMD EPYC), summing to 79 s.", "Together these used 72 vCPU-minutes.", "Its runs, timed or not, include those on the perfect crystal, but not any shared ones behind its elements' energies and its competing phases."]}}